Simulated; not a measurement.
{"film": "amorphous In–Ga–Zn oxide (In:Ga:Zn = 4:1:1)", "defect": "one added H", "method": "Plane-wave PAW DFT in VASP 6.6.1, with the potentials In_d, Ga_d_GW, Zn, O and H, at 450 eV, in a periodic amorphous cell of about 72 metal atoms, made self-consistent at the one k-point (¼, ¼, ¼). Each run begins with a rough one in PBEsol, which in a charged cell gives a BRMIX warning, as it starts from neutral atoms. Every run is a single point at a structure that r²SCAN relaxed in our DFT code, in a cell that a learned potential had quenched. A defect's structure is a minimum from a search about one site. It needn't be the lowest there, nor its charge the stable one. The cell has one defect for about 100 O, and a uniform background cancels any charge. Its O are matched to the perfect film's by the least movement, which also names any vacant site, and a distance from the defect is from the nearest of that site and its H. r²SCAN and LAK are meta-GGAs, and HSE06 is a screened hybrid. A hyperfine coupling, as ESR or ENDOR sees it, is between the cell's one unpaired electron and a nucleus, with the atoms at rest, scalar relativity and no spin–orbit coupling. It has an isotropic (Fermi contact) part and a dipolar one, and its principal values include both. The core's polarisation is included for O, and left out for the metals. The nuclear g-factors are 5.586 for ¹H, −0.758 for ¹⁷O, 1.231 for ¹¹⁵In, 1.344 for ⁶⁹Ga and 0.350 for ⁶⁷Zn, from PySCF's table. An atom's spin is that within its own sphere, so the atoms' spins add up to less than one, and H's small sphere holds only about 37% of a neutral H atom's. The spread is the share of the atoms over which the spin lies, by the participation ratio of their spins' sizes. The pattern's standard deviation is that in field of all the ESR lines together, resolved splittings included, from the couplings of all the cell's In, Ga and H, taken as those isotopes, over all directions, at a g of 2 and in a much greater field. It isn't one line's width, and where one nucleus gives most of it, ESR may see separate lines. In, Ga and Zn count as bonded to O within 2.65, 2.35 and 2.5 Å, and to H within 2.45, 2.2 and 2.25, and H to O within 1.3.", "film's_making": "The film is modelled by 7 cubic, periodic and stoichiometric cells of 174 atoms, with no surface and no hydrogen of their own. A learned potential cooled each from a melt, at 10 K/ps from 1,900 to 700 K, at no pressure. 1 more of this film's cells was dropped for beginning to crystallise. r²SCAN relaxed the cells to zero pressure, though a cube keeps a shear stress of about 1 GPa, and aged them: it put a vacancy (neutral, and +2) or a proton at each O, or a hydride beside each metal atom, relaxed, undid that and relaxed again, and kept any form that was over 0.04 eV lower with no O–O or metal–metal bond. A wider search can still find lower ones. A sputtered or ALD film isn't made so, and its structure may differ.", "known_errors": "Such a form is almost never the stable one, and many sites have none. Of about 2,100, 99% lay over the mean of the two neighbouring charges in HSE06, and a neutral H atom by 1.7 to 3.2 eV. In eight small radicals in r²SCAN, each element's largest principal values were on average within 3% of those of PySCF with all electrons. In another, whose spin lies in a p orbital of O, r²SCAN's isotropic part there was 50% too large, and HSE06's 4%. At a Zn with spin in its d shell, the core's term that is left out can exceed the isotropic coupling. In six defects' cells in r²SCAN, four k-points moved the largest isotropic coupling by at most 3%, though in three the gap closed, so a larger cell, which wasn't tried, might not hold the electron so. LAK's and HSE06's values are at r²SCAN's structure, and would differ at their own. No second code has repeated a film.", "lab_check": "Against the largest principal values at ten nuclei, of interstitial Zn in ZnSe, H in CaF₂, muonium in MgO and the radicals ZnH, GaO and InO, HSE06's median miss was 5%, with eight within 30%, which passes our bars of 15% and three quarters. r²SCAN's was 5%, and LAK's 6%. But the only Ga and In among them, in GaO and InO, were 46 and 68% too small in HSE06, 30 and 44% in r²SCAN, and 10 and 12% in LAK. We found no measured coupling of a vacancy, or in a film.", "series": "Hyperfine couplings: added H atoms in amorphous In–Ga–Zn oxide (In:Ga:Zn = 4:1:1)", "cell": {"name": "cell 3, site 163", "atoms_with_no_defect": "In48 Ga12 Zn12 O102", "side_Å": 13.18, "film's_density_g/cm³": 6.37}, "charge": "0", "hydrogen_is": "H on metal", "atoms_within_4_Å_of_the_defect_or_described_below,_by_their_numbers_in_this_cell,_xyz_in_Å": "H 174: 0.00 0.00 0.00; Zn 68: 0.92 -0.34 -1.43; O 87: -0.35 1.04 -1.91; O 142: 2.21 -0.02 1.26; O 126: 1.08 -2.20 -0.85; In 4: -1.72 2.04 -0.54; In 37: 1.35 -2.02 1.23; In 17: 0.92 1.46 2.17; O 119: -0.19 2.65 0.79; O 145: -2.71 0.37 0.65; In 40: -1.99 -0.99 1.96; O 161: -1.66 -1.65 -1.86; O 120: -0.73 -2.58 1.38; O 163: -0.66 0.22 3.05; O 74: 2.54 0.84 -1.62; In 9: -0.80 -3.29 -0.76; Zn 70: 1.26 2.01 -2.62; Zn 67: -1.01 -0.30 -3.47; In 28: -3.39 -0.96 -0.90; O 107: 0.78 -1.02 -3.44; In 10: 3.58 1.34 0.15; O 127: -3.30 1.06 -1.69; O 173: 2.52 2.86 1.06; Zn 63: 1.18 3.82 -0.14", "electrons": "one fewer than O²⁻, OH⁻, H⁻ and H₂ need, as with a neutral H atom or a hole on O", "spin's_spread": {"r²SCAN": 0.028, "LAK": 0.027, "HSE06": 0.024}, "atom_with_the_most_spin_in_its_sphere": {"r²SCAN": "O 87", "LAK": "O 87", "HSE06": "O 87"}, "nuclei,_which_are_any_H_and_the_atoms_with_the_most_spin_or_contact_density": [{"nucleus": "¹H of atom 174", "neighbours_(and_how_many_O_each_metal_has)": "Zn at 1.73 Å (4 O); nearest O at 2.21 and 2.54 Å", "spin_in_s,_p_and_d": {"r²SCAN": "0.219 0.000 0.000", "LAK": "0.216 0.000 0.000", "HSE06": "0.235 0.000 0.000"}, "isotropic_coupling_MHz": {"HSE06": 891}, "principal_values_MHz": {"HSE06": [890, 891, 892]}}, {"nucleus": "¹⁷O of atom 87", "neighbours_(and_how_many_O_each_metal_has)": "Zn at 1.94 Å (4 O), Zn at 2.00 Å (4 O), Zn at 2.16 Å (5 O), In at 2.18 Å (6 O); H at 2.21 Å", "from_the_defect_Å": 2.21, "in_the_perfect_film": "Zn at 1.96 Å (4 O), Zn at 1.97 Å (4 O), Zn at 1.98 Å (4 O), In at 2.35 Å (6 O)", "moved_from_there_Å": 0.46, "spin_in_s,_p_and_d": {"r²SCAN": "0.007 0.232 0.000", "LAK": "0.008 0.253 0.000", "HSE06": "0.007 0.244 0.000"}, "isotropic_coupling_MHz": {"HSE06": -43}, "principal_values_MHz": {"HSE06": [3, 3, -136]}}, {"nucleus": "⁶⁷Zn of atom 68", "neighbours": "O at 1.94, 1.94, 2.02 and 2.13 Å; H at 1.73 Å; nearest metal Zn at 2.66 Å", "from_the_defect_Å": 1.73, "in_the_perfect_film": "O at 1.94, 1.97, 2.01 and 2.03 Å; nearest metal Zn at 2.70 Å", "moved_from_there_Å": 0.85, "spin_in_s,_p_and_d": {"r²SCAN": "-0.017 -0.001 0.078", "LAK": "-0.018 -0.004 0.083", "HSE06": "-0.017 0.002 0.067"}, "isotropic_coupling_MHz": {"HSE06": -79.8}, "principal_values_MHz": {"HSE06": [-65.4, -78.2, -95.6]}}, {"nucleus": "¹⁷O of atom 126", "neighbours_(and_how_many_O_each_metal_has)": "Zn at 1.94 Å (4 O), In at 2.11 Å (5 O), In at 2.17 Å (6 O), In at 2.17 Å (6 O)", "from_the_defect_Å": 2.59, "in_the_perfect_film": "Zn at 2.01 Å (4 O), In at 2.15 Å (6 O), In at 2.15 Å (6 O), In at 2.23 Å (6 O)", "moved_from_there_Å": 0.19, "spin_in_s,_p_and_d": {"r²SCAN": "0.003 0.051 0.000", "LAK": "0.003 0.051 0.000", "HSE06": "0.003 0.047 0.000"}, "isotropic_coupling_MHz": {"HSE06": -20.2}, "principal_values_MHz": {"HSE06": [-10.4, -10.8, -39.5]}}, {"nucleus": "¹¹⁵In of atom 4", "neighbours": "O at 2.12, 2.14, 2.18, 2.19, 2.20 and 2.28 Å; nearest metal In at 3.13 Å", "from_the_defect_Å": 2.72, "moved_from_there_Å": 0.25, "spin_in_s,_p_and_d": {"r²SCAN": "-0.003 -0.003 -0.001", "LAK": "-0.003 -0.004 -0.001", "HSE06": "-0.003 -0.003 -0.001"}, "isotropic_coupling_MHz": {"HSE06": -69.0}, "principal_values_MHz": {"HSE06": [-66.8, -68.4, -71.9]}}, {"nucleus": "¹¹⁵In of atom 37", "neighbours": "O at 2.08, 2.11, 2.12, 2.16 and 2.18 Å; nearest metal In at 3.09 Å", "from_the_defect_Å": 2.73, "in_the_perfect_film": "O at 2.11, 2.12, 2.14, 2.15, 2.28 and 2.46 Å; nearest metal Zn at 3.00 Å", "moved_from_there_Å": 0.42, "spin_in_s,_p_and_d": {"r²SCAN": "-0.002 -0.002 0.000", "LAK": "-0.002 -0.002 0.000", "HSE06": "-0.002 -0.002 0.000"}, "isotropic_coupling_MHz": {"HSE06": -45.3}, "principal_values_MHz": {"HSE06": [-43.9, -45.2, -46.7]}}, {"nucleus": "¹¹⁵In of atom 17", "from_the_defect_Å": 2.77, "in_the_perfect_film": "O at 2.10, 2.13, 2.13, 2.15, 2.21 and 2.40 Å; nearest metal Zn at 3.19 Å", "moved_from_there_Å": 0.09, "spin_in_s,_p_and_d": {"r²SCAN": "-0.002 -0.002 0.001", "LAK": "-0.002 -0.002 0.001", "HSE06": "-0.002 -0.002 0.001"}, "isotropic_coupling_MHz": {"HSE06": -56.2}, "principal_values_MHz": {"HSE06": [-55.4, -56.3, -56.9]}}], "ESR_pattern's_standard_deviation_mT": {"whole": {"r²SCAN": 18.4, "LAK": 18.3, "HSE06": 19.4}, "without_the_nucleus_that_adds_most": {"r²SCAN": 10.5, "LAK": 10.7, "HSE06": 11.1}}, "run_times": ["r²SCAN single point with spin, and hyperfine couplings, in VASP (175 atoms): 2,028 s on 16 vCPUs (Intel Xeon).", "LAK single point with spin, and hyperfine couplings, in VASP (175 atoms): 2,754 s on 16 vCPUs (AMD EPYC).", "HSE06 single point with spin, and hyperfine couplings, in VASP (175 atoms): 4,544 s on 32 vCPUs (AMD EPYC)."]}